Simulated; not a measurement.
{"formula": "K2Na4Be2O5", "space_group": "P4_2/mnm", "property": "point defect", "of": {"defect": "Ba on K's site"}, "method": {"name": "r²SCAN supercell at one k-point, searched from several starting structures in PBEsol, corrected for its size, and set against HSE06's band edges", "program": "VASP 6.6.1, with our DFT code for the band edges and the permittivity, and pydefect 0.10.1 for the correction"}, "notes": ["Charges from +1 to −1 were calculated, in a supercell of 104 atoms whose images lie 11.8 Å apart. There, at one mean-value k-point, away from Γ, VASP relaxed ten defect structures with PBEsol, and then, with r²SCAN, the best at each charge that the defect held. A relaxation stops, often at its first step in the second functional, once it is predicted to gain under 4 meV more in the first or 8 meV in the second, and that gain is counted. One that runs out of steps may have up to 50 meV left. The size correction (after Kumagai and Oba) uses a static permittivity of 6.4 to 7.3 by axis.", "The remaining notes are on the crystal's structure and ground state.", "The gap in r²SCAN is typically 20 to 30% too narrow, by our tests."], "caution": "Some of these results are doubtful; see the notes after them.", "values": {"host_band_gap_eV": 4.14, "stable_charges": [1, 0], "further_charges_may_be_stable": true, "transition_levels": [{"charges": "+1/0", "above_valence_band_eV": 4.0, "below_conduction_band_eV": 0.14, "kind": "shallow donor"}], "formation_energy_with_fermi_level_at_valence_band_top_eV": {"+1": -2.39, "0": 1.61}, "formation_energy_with_fermi_level_in_mid_gap_eV": -0.32, "growth_for_these_energies": {"favours_the_defect": "most", "chemical_potentials_from_elements_at_0_K_eV": {"Ba": -1.29, "K": -0.01}, "in_equilibrium_with": ["elemental Na", "solid Ba₃BeO₄ from our own calculations", "solid BaBeO₂ from our own calculations", "solid Na₂BeO₂ from the Materials Project"]}}, "structure": {"cell": {"a": 5.923, "c": 9.948}, "sites": [["K", "4f", 0.32, 0.32, 0], ["Na", "4d", 0, 0.5, 0.25], ["Na", "4e", 0, 0, 0.2256], ["Be", "4g", 0.1873, 0.8127, 0], ["O", "2a", 0, 0, 0], ["O", "8j", 0.2257, 0.2257, 0.3619]], "relaxed_in": "r²SCAN", "starting_structure": "a calculated one from the Materials Project"}, "ground_state": {"method": "r²SCAN", "program": "our DFT code", "energy_above_hull_meV_per_atom": 0, "magnetic_order": "none"}, "notes_on_the_results": {"notes": ["Aligned by the mean electrostatic potential, HSE06's valence-band top lies 0.80 eV below r²SCAN's, and its conduction-band bottom 0.18 eV above r²SCAN's, whose gap is 3.17 eV with the supercell's settings. Unless it is said below, a deep level stays put while those edges move, so its depth changes by that edge's shift.", "The level (+1/0) is shallow: no deeper state of its electron was found by a search that began in PBEsol, and a hydrogen-like model with a calculated band mass of 0.45 free-electron masses binds it by roughly 0.14 eV.", "At a charge of +1, it has 5 O at 2.63 to 2.71 Å, 4 Be at 3.01 to 3.12 Å, 1 K at 3.17 Å and 2 Na at 3.18 Å, where K had 5 O at 2.68 to 2.78 Å, 1 K at 3.01 Å, 4 Be at 3.02 to 3.11 Å and 2 Na at 3.12 Å.", "At a charge of −1 the extra electrons spread widely from each of the search's usual starting structures that settled in PBEsol, whose conduction band lies too low. So four distorted starting structures were relaxed again at a k-point where that band lies 0.67 eV higher. None gave a settled structure with those electrons localised in the gap. A DX centre isn't ruled out.", "O₂ is taken as no richer than at 1000 K and 1 bar, and all else is at 0 K. With the Fermi level less than 2.39 eV above the valence-band top its energy is below zero, so it would form until it had pushed the Fermi level back.", "Only the nearest neighbours are listed, so longer bonds may be left out. HSE06 often makes so wide a gap too narrow, by a few tenths of an eV or, in the widest, by over 2 eV, so levels may lie further from one edge or both than is given, and one just inside the true gap may be missed. The edges' error also passes into the formation energies of charged states, and of those with a shallow or localised carrier."], "on_the_method": {"known_error": "Twenty donors' levels were 0.15 eV from measured ones on average, but the seven deeper than 0.1 eV were 0.4 off and the worst 1.4; formation energies were 0.5 eV off for Schottky and Frenkel pairs, nearly all in halides, and a like calculation of neutral oxygen vacancies was 0.8 eV off."}}, "run_times": {"this_property": ["Our DFT code, r²SCAN single point (26 atoms, 36 k-points): 16 s on 4 vCPUs (Intel Xeon).", "Our DFT code, HSE06 single point with band energies (26 atoms, 18 k-points, bands at 1 k-point): 33 s on 16 vCPUs (AMD EPYC).", "Our DFT code, r²SCAN single point with band energies (26 atoms, 75 k-points, bands at 4 k-points): 12 s on 4 vCPUs (Intel Xeon).", "Our DFT code, r²SCAN DFPT Γ-point phonons, permittivity and Born charges with their ground state (26 atoms, 36 k-points, further k-points of its own for the field's response): 37 s on 16 vCPUs (AMD EPYC).", "pydefect, finite-size charge corrections, 9 runs: 2 to 3 s each on 4 vCPUs (AMD EPYC), summing to 26 s.", "Its runs, timed or not, include those on the perfect crystal, and any on an element, but not those behind its hull of competing phases."]}}